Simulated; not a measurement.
{"material": "YGa₂ on 6H-SiC(000-1)", "family": "contacts to silicon carbide", "design": {"semiconductor": "6H-SiC", "face": "(000-1)", "contact": "YGa2"}, "name": "YGa₂ on 6H-SiC(000-1)", "semiconductor": "6H-SiC", "semiconductor_face": "(000-1)", "contact": "YGa2", "contact_structure": "relaxed from COD 1523117", "contact_space_group": "P6/mmm", "spin": "none, so any magnetic order is left out", "terminating_element": null, "segregated_element": null, "method": "Periodic cells of alternating semiconductor and contact, each with two interfaces and its own orientation of the contact, which takes the strain. The learned potential PET-MAD chose each cell's endings and arrangement. Our DFT code then relaxed all but the semiconductor's middle in r²SCAN (PAW, 480 eV). A barrier joins r²SCAN's Fermi level to the bulk's HSE06 band edges through the electrostatic potential in that middle, with spin–orbit coupling in the valence edge. It is the named face's, and the interface energy is the mean of that face's and the opposite one's. The interface energy is against the bulk semiconductor and the strained contact, whose strain energy is the learned potential's, at the chemical potentials given, which are in the middle of any range that is left free, and against the pure element for any added atoms. That with no reservoir has each cell at the potentials that favour it least, of those that the two crystals allow. A relaxation has settled once its forces are under 0.12 eV/Å and the next step promises under 0.03 eV, or once they are under 0.35 eV/Å and two steps have gained under 0.03 eV.", "check_against_measurements": {"summary": "This method failed its comparison with measurements on such contacts. Against 8 published barriers of cleanly laid or reacted contacts on bare 6H-SiC, it was 0.39 eV off (root mean square), and 0.18 eV too high on average. Seven more, on oxygen-covered 3C-SiC, were 0.71 eV too low. Over all 15, the difference between two contacts was 0.51 eV off, which is worse than the 0.41 eV of predicting none, and had the right sign in only 12 of 23 pairs that differ by 0.2 eV or more. Most compounds, and interface energies, are unchecked. The calculated gaps are 0.11 to 0.14 eV under the measured ones in Hara's thesis (Kyoto University). So these values are this method's, and aren't known to be a real contact's.", "properties": {}}, "notes": ["on this polar face the barrier is rough, as the potential's slope in the semiconductor's middle is followed in a straight line to the face", "every interface is clean and at 0 K; the search lets the outer 3 to 4 Å of each crystal mix, which for a reactive metal can take up most or all of the contact, as that may be only 11 Å thick", "the search is short and can miss the lowest arrangement, and the barriers have no image lowering or band bending", "the k-mesh is shifted to leave out the zone's centre, so states at a band's very edge aren't sampled; a negative barrier means that the Fermi level lies in the band, and its size is rough", "VASP supplied the band edges' small steps from the k-mesh to the true extrema, and the spin–orbit shift", "the search could add or remove outer atoms, so the element that meets the contact needn't be the one that usually ends this face"], "electron_barrier_eV": 1.66, "hole_barrier_eV": 1.25, "hse06_band_gap_eV": 2.91, "interface_energy_J_per_m2": 1.7, "interface_energy_with_no_reservoir_J_per_m2": 2.09, "values_are": "means over the cells", "cells_without_a_result": 0, "barrier_standard_error_eV": 0.19, "barrier_standard_error_is": "from these cells' scatter", "chemical_potentials_against_the_elements_eV": {"Si": -0.36, "C": -0.36, "Y": -1.18, "Ga": -0.59}, "cells": [{"contact_face": "(0001)", "contact_strains_percent": [-2.5, -2.5], "area_angstrom2": 57.4, "formula": "C63Ga24Si63Y16", "electron_barrier_eV": 1.72, "hole_barrier_eV": 1.19, "interface_energy_J_per_m2": 1.54, "rough_electron_barrier_at_the_opposite_face_eV": 1.44, "k_mesh": [4, 4, 1], "largest_force_eV_per_angstrom": 0.111, "relaxation_settled": true, "thickest_mixed_layer_angstrom": 0.0, "contact_atoms": 40, "contact_atoms_over_3.6_angstrom_from_the_semiconductors": 32, "structure_from_the_learned_potential": {"lattice_angstrom": [[6.153, 5.329, 0.0], [-7.692, 2.664, 0.0], [-2.298, 1.334, 37.971]], "species": ["Ga", "Ga", "Ga", "Ga", "Ga", "Ga", "Ga", "Ga", "Y", "Y", "Y", "Y", "Si", "Si", "Si", "Si", "Si", "Si", "Si", "C", "C", "C", "C", "C", "C", "C", "Si", "Si", "Si", "Si", "Si", "Si", "Si", "C", "C", "C", "C", "C", "C", "C", "Si", "Si", "Si", "Si", "Si", "Si", "Si", "C", "C", "C", "C", "C", "C", "C", "Si", "Si", "Si", "Si", "Si", "Si", "Si", "C", "C", "C", "C", "C", "C", "C", "Si", "Si", "Si", "Si", "Si", "Si", "Si", "C", "C", "C", "C", "C", "C", "C", "Si", "Si", "Si", "Si", "Si", "Si", "Si", "C", "C", "C", "C", "C", "C", "C", "Si", "Si", "Si", "Si", "Si", "Si", "Si", "C", "C", "C", "C", "C", "C", "C", "Si", "Si", "Si", "Si", "Si", "Si", "Si", "C", "C", "C", "C", "C", "C", "C", "Si", "Si", "Si", "Si", "Si", "Si", "Si", "C", "C", "C", "C", "C", "C", "C", "Y", "Y", "Y", "Y", "Ga", "Ga", "Ga", "Ga", "Ga", "Ga", "Ga", "Ga", "Y", "Y", "Y", "Y", "Ga", "Ga", "Ga", "Ga", "Ga", "Ga", "Ga", "Ga", "Y", "Y", "Y", "Y"], "cartesian_positions_angstrom": [[1.526, 4.445, -15.147], [-1.532, 1.817, -15.114], [-5.37, 3.078, -15.11], [-2.363, 5.77, -15.111], [-0.055, 6.187, -14.967], [3.826, 4.94, -14.964], [0.807, 2.204, -14.973], [-3.087, 3.552, -14.725], [-0.012, 0.002, -12.994], [-0.578, 3.793, -12.868], [3.137, 2.945, -12.863], [2.012, 6.6, -12.857], [1.536, 4.442, -10.49], [4.621, 4.458, -10.422], [0.012, 1.767, -10.422], [-0.017, 7.106, -10.424], [-4.617, 4.34, -10.342], [-1.623, 4.494, -10.343], [-2.988, 1.827, -10.341], [-0.023, 3.577, -9.834], [3.07, 3.525, -9.837], [1.567, 6.229, -9.838], [-1.548, 6.248, -9.727], [-6.173, 3.532, -9.724], [-1.507, 0.885, -9.727], [-3.076, 3.556, -9.661], [-0.006, 3.562, -7.905], [3.074, 3.547, -7.907], [1.546, 6.222, -7.907], [-1.543, 6.233, -7.853], [-6.162, 3.544, -7.852], [-1.523, 0.888, -7.854], [-3.076, 3.555, -7.813], [1.535, 2.671, -7.275], [3.075, 5.326, -7.277], [0.006, 5.332, -7.275], [-3.084, 5.341, -7.244], [-1.525, 2.667, -7.243], [-4.619, 2.655, -7.243], [-1.538, 7.995, -7.219], [-4.617, 2.659, -5.347], [-3.079, 5.336, -5.348], [-1.53, 2.666, -5.347], [0.005, 5.329, -5.362], [0.001, 0.001, -5.337], [1.539, 2.67, -5.362], [3.074, 5.328, -5.362], [-6.152, 3.558, -4.721], [3.074, 3.556, -4.724], [-3.076, 3.553, -4.724], [-1.534, 6.214, -4.721], [-1.542, 0.888, -4.721], [0.004, 3.555, -4.723], [1.539, 6.214, -4.723], [-6.153, 3.553, -2.831], [3.077, 3.553, -2.831], [-3.077, 3.553, -2.831], [-1.538, 6.217, -2.831], [-1.538, 0.888, -2.831], [0.0, 3.553, -2.831], [1.538, 6.217, -2.831], [0.0, 1.776, -2.204], [1.538, 4.441, -2.204], [-4.615, 4.441, -2.204], [4.615, 4.441, -2.204], [-3.077, 1.776, -2.204], [-1.538, 4.441, -2.204], [0.0, 7.105, -2.204], [0.0, 1.776, -0.317], [1.538, 4.441, -0.317], [-4.615, 4.441, -0.317], [4.615, 4.441, -0.317], [-3.077, 1.776, -0.317], [-1.538, 4.441, -0.317], [0.0, 7.105, -0.317], [-4.615, 2.664, 0.307], [-3.077, 5.329, 0.307], [-1.538, 2.664, 0.307], [0.0, 5.329, 0.307], [0.0, 0.0, 0.307], [1.538, 2.664, 0.307], [3.077, 5.329, 0.307], [-4.615, 2.664, 2.2], [-3.077, 5.329, 2.2], [-1.538, 2.664, 2.2], [0.0, 5.329, 2.2], [0.0, 0.0, 2.2], [1.538, 2.664, 2.2], [3.077, 5.329, 2.2], [0.0, 1.776, 2.831], [1.538, 4.441, 2.831], [-4.615, 4.441, 2.831], [4.615, 4.441, 2.831], [-3.077, 1.776, 2.831], [-1.538, 4.441, 2.831], [0.0, 7.105, 2.831], [0.0, 1.774, 4.73], [1.537, 4.44, 4.723], [-4.617, 4.439, 4.722], [4.616, 4.44, 4.722], [-3.078, 1.772, 4.723], [-1.538, 4.436, 4.722], [0.003, 7.103, 4.723], [-6.15, 3.547, 5.352], [3.077, 3.553, 5.342], [-3.08, 3.549, 5.342], [-1.536, 6.212, 5.341], [-1.543, 0.884, 5.351], [0.0, 3.554, 5.351], [1.538, 6.214, 5.355], [-1.53, 6.218, 7.232], [-3.078, 3.538, 7.232], [3.067, 3.554, 7.233], [1.538, 6.213, 7.256], [0.003, 3.558, 7.251], [-6.148, 3.541, 7.252], [-1.549, 0.883, 7.251], [-3.077, 5.324, 7.828], [-1.544, 7.984, 7.836], [-1.541, 2.666, 7.837], [1.544, 2.659, 7.837], [3.061, 5.318, 7.882], [-4.602, 2.651, 7.881], [0.001, 5.342, 7.881], [-3.077, 5.324, 9.705], [6.106, 5.335, 9.745], [-1.505, 2.695, 9.746], [1.551, 2.615, 9.748], [-0.032, 5.348, 9.81], [-4.582, 2.677, 9.81], [3.074, 5.285, 9.812], [-6.167, 3.532, 10.322], [0.019, 3.547, 10.325], [-1.546, 0.902, 10.325], [-3.038, 3.561, 10.437], [3.068, 3.506, 10.437], [-1.57, 6.241, 10.438], [1.538, 6.213, 10.54], [-2.564, 1.615, 12.277], [1.128, 4.076, 12.284], [-6.274, 2.312, 12.285], [-3.083, 5.331, 12.399], [-0.001, 1.775, 14.188], [3.159, 4.51, 14.398], [-3.948, 3.148, 14.401], [-0.753, 5.666, 14.4], [-1.591, 3.478, 14.65], [5.472, 4.875, 14.654], [2.268, 2.302, 14.654], [1.537, 6.218, 14.726], [-2.286, 1.318, 16.616], [-6.156, 2.694, 16.618], [0.742, 3.986, 16.617], [-3.078, 5.329, 16.607], [-0.005, 1.778, 18.571], [5.386, 4.882, 18.916], [-3.847, 3.105, 18.561], [1.533, 6.216, 18.922], [3.074, 4.447, 18.561], [2.308, 2.223, 18.906], [-0.769, 5.775, 18.567], [-1.543, 3.559, 18.916], [-2.311, 1.335, 20.844], [-6.138, 2.688, 20.853], [0.777, 3.974, 20.853], [-3.108, 5.338, 20.852]]}, "structure_relaxed_in_r2scan": {"lattice_angstrom": [[6.153, 5.329, 0.0], [-7.692, 2.664, 0.0], [-2.296, 1.333, 37.896]], "species": ["Ga", "Ga", "Ga", "Ga", "Ga", "Ga", "Ga", "Ga", "Y", "Y", "Y", "Y", "Si", "Si", "Si", "Si", "Si", "Si", "Si", "C", "C", "C", "C", "C", "C", "C", "Si", "Si", "Si", "Si", "Si", "Si", "Si", "C", "C", "C", "C", "C", "C", "C", "Si", "Si", "Si", "Si", "Si", "Si", "Si", "C", "C", "C", "C", "C", "C", "C", "Si", "Si", "Si", "Si", "Si", "Si", "Si", "C", "C", "C", "C", "C", "C", "C", "Si", "Si", "Si", "Si", "Si", "Si", "Si", "C", "C", "C", "C", "C", "C", "C", "Si", "Si", "Si", "Si", "Si", "Si", "Si", "C", "C", "C", "C", "C", "C", "C", "Si", "Si", "Si", "Si", "Si", "Si", "Si", "C", "C", "C", "C", "C", "C", "C", "Si", "Si", "Si", "Si", "Si", "Si", "Si", "C", "C", "C", "C", "C", "C", "C", "Si", "Si", "Si", "Si", "Si", "Si", "Si", "C", "C", "C", "C", "C", "C", "C", "Y", "Y", "Y", "Y", "Ga", "Ga", "Ga", "Ga", "Ga", "Ga", "Ga", "Ga", "Y", "Y", "Y", "Y", "Ga", "Ga", "Ga", "Ga", "Ga", "Ga", "Ga", "Ga", "Y", "Y", "Y", "Y"], "cartesian_positions_angstrom": [[1.524, 4.443, -15.106], [-1.553, 1.799, -15.042], [-5.377, 3.101, -15.054], [-2.346, 5.757, -15.049], [-0.046, 6.206, -14.987], [3.833, 4.915, -14.985], [0.783, 2.206, -14.984], [-3.089, 3.551, -14.793], [-0.011, -0.012, -12.874], [-0.557, 3.702, -12.747], [3.192, 3.023, -12.741], [1.93, 6.624, -12.749], [1.535, 4.443, -10.477], [4.617, 4.465, -10.433], [0.024, 1.761, -10.432], [-0.024, 7.095, -10.434], [-4.628, 4.284, -10.362], [-1.658, 4.532, -10.355], [-2.937, 1.834, -10.363], [-0.037, 3.579, -9.856], [3.069, 3.503, -9.865], [1.58, 6.236, -9.856], [-1.555, 6.257, -9.704], [-6.178, 3.519, -9.703], [-1.495, 0.881, -9.707], [-3.074, 3.549, -9.649], [-0.014, 3.559, -7.916], [3.077, 3.533, -7.919], [1.554, 6.222, -7.917], [-1.54, 6.233, -7.844], [-6.166, 3.54, -7.843], [-1.52, 0.881, -7.845], [-3.076, 3.551, -7.811], [1.531, 2.672, -7.277], [3.075, 5.313, -7.278], [0.012, 5.33, -7.275], [-3.083, 5.337, -7.235], [-1.526, 2.664, -7.234], [-4.62, 2.65, -7.236], [-1.538, 7.991, -7.201], [-4.618, 2.658, -5.347], [-3.079, 5.333, -5.346], [-1.53, 2.663, -5.346], [0.004, 5.324, -5.363], [0.001, -0.0, -5.332], [1.54, 2.67, -5.364], [3.07, 5.325, -5.363], [-6.151, 3.558, -4.718], [3.078, 3.554, -4.723], [-3.076, 3.55, -4.722], [-1.534, 6.214, -4.718], [-1.544, 0.885, -4.718], [0.005, 3.55, -4.722], [1.535, 6.214, -4.723], [-6.153, 3.553, -2.831], [3.077, 3.553, -2.831], [-3.077, 3.553, -2.831], [-1.538, 6.217, -2.831], [-1.538, 0.888, -2.831], [0.0, 3.553, -2.831], [1.538, 6.217, -2.831], [0.0, 1.776, -2.204], [1.538, 4.441, -2.204], [-4.615, 4.441, -2.204], [4.615, 4.441, -2.204], [-3.077, 1.776, -2.204], [-1.538, 4.441, -2.204], [0.0, 7.105, -2.204], [0.0, 1.776, -0.317], [1.538, 4.441, -0.317], [-4.615, 4.441, -0.317], [4.615, 4.441, -0.317], [-3.077, 1.776, -0.317], [-1.538, 4.441, -0.317], [0.0, 7.105, -0.317], [-4.615, 2.664, 0.307], [-3.077, 5.329, 0.307], [-1.538, 2.664, 0.307], [0.0, 5.329, 0.307], [0.0, 0.0, 0.307], [1.538, 2.664, 0.307], [3.077, 5.329, 0.307], [-4.615, 2.664, 2.2], [-3.077, 5.329, 2.2], [-1.538, 2.664, 2.2], [0.0, 5.329, 2.2], [0.0, 0.0, 2.2], [1.538, 2.664, 2.2], [3.077, 5.329, 2.2], [0.0, 1.776, 2.831], [1.538, 4.441, 2.831], [-4.615, 4.441, 2.831], [4.615, 4.441, 2.831], [-3.077, 1.776, 2.831], [-1.538, 4.441, 2.831], [0.0, 7.105, 2.831], [0.0, 1.777, 4.726], [1.539, 4.441, 4.72], [-4.617, 4.442, 4.718], [4.618, 4.443, 4.718], [-3.079, 1.773, 4.72], [-1.54, 4.436, 4.718], [0.0, 7.105, 4.72], [-6.15, 3.55, 5.347], [3.081, 3.556, 5.339], [-3.082, 3.551, 5.34], [-1.537, 6.211, 5.339], [-1.542, 0.888, 5.348], [0.0, 3.558, 5.348], [1.536, 6.216, 5.351], [-1.532, 6.222, 7.224], [-3.075, 3.542, 7.225], [3.068, 3.555, 7.224], [1.537, 6.217, 7.245], [0.006, 3.558, 7.242], [-6.15, 3.543, 7.24], [-1.548, 0.887, 7.242], [-3.078, 5.328, 7.837], [-1.543, 7.985, 7.839], [-1.542, 2.67, 7.838], [1.547, 2.661, 7.839], [3.06, 5.32, 7.873], [-4.601, 2.655, 7.875], [-0.001, 5.344, 7.872], [-3.076, 5.327, 9.702], [6.105, 5.344, 9.733], [-1.501, 2.695, 9.731], [1.548, 2.615, 9.732], [-0.032, 5.338, 9.786], [-4.587, 2.688, 9.789], [3.081, 5.294, 9.787], [-6.164, 3.543, 10.33], [0.013, 3.548, 10.326], [-1.543, 0.9, 10.327], [-3.048, 3.564, 10.458], [3.072, 3.524, 10.459], [-1.561, 6.232, 10.457], [1.538, 6.216, 10.557], [-2.624, 1.684, 12.181], [1.232, 4.08, 12.184], [-6.297, 2.193, 12.172], [-3.083, 5.335, 12.373], [0.001, 1.782, 14.456], [3.099, 4.442, 14.642], [-3.853, 3.125, 14.634], [-0.781, 5.764, 14.647], [-1.526, 3.553, 14.432], [5.385, 4.907, 14.432], [2.298, 2.211, 14.455], [1.537, 6.218, 14.53], [-2.287, 1.331, 16.598], [-6.163, 2.681, 16.598], [0.764, 3.984, 16.601], [-3.077, 5.337, 16.625], [-0.002, 1.777, 18.769], [5.386, 4.881, 18.673], [-3.85, 3.109, 18.783], [1.539, 6.224, 18.629], [3.071, 4.447, 18.768], [2.31, 2.223, 18.651], [-0.767, 5.772, 18.775], [-1.538, 3.557, 18.659], [-2.305, 1.33, 20.809], [-6.152, 2.672, 20.827], [0.768, 3.988, 20.823], [-3.092, 5.339, 20.828]]}}, {"contact_face": "(10-11)", "contact_strains_percent": [-1.8, -3.0], "area_angstrom2": 65.6, "formula": "C72Ga26Si72Y16", "electron_barrier_eV": 1.3, "hole_barrier_eV": 1.61, "interface_energy_J_per_m2": 1.75, "rough_electron_barrier_at_the_opposite_face_eV": 0.85, "k_mesh": [4, 4, 1], "largest_force_eV_per_angstrom": 0.092, "relaxation_settled": true, "thickest_mixed_layer_angstrom": 0.0, "contact_atoms": 42, "contact_atoms_over_3.6_angstrom_from_the_semiconductors": 27, "structure_from_the_learned_potential": {"lattice_angstrom": [[6.153, 5.329, 0.0], [-6.153, 5.329, 0.0], [0.941, 3.11, 36.155]], "species": ["Y", "Y", "Y", "Ga", "Ga", "Ga", "Ga", "Y", "Ga", "Y", "Y", "Ga", "Ga", "Ga", "Si", "Si", "Si", "Si", "Si", "Si", "Si", "Si", "C", "C", "C", "C", "C", "C", "C", "C", "Si", "Si", "Si", "Si", "Si", "Si", "Si", "Si", "C", "C", "C", "C", "C", "C", "C", "C", "Si", "Si", "Si", "Si", "Si", "Si", "Si", "Si", "C", "C", "C", "C", "C", "C", "C", "C", "Si", "Si", "Si", "Si", "Si", "Si", "Si", "Si", "C", "C", "C", "C", "C", "C", "C", "C", "Si", "Si", "Si", "Si", "Si", "Si", "Si", "Si", "C", "C", "C", "C", "C", "C", "C", "C", "Si", "Si", "Si", "Si", "Si", "Si", "Si", "Si", "C", "C", "C", "C", "C", "C", "C", "C", "Si", "Si", "Si", "Si", "Si", "Si", "Si", "Si", "C", "C", "C", "C", "C", "C", "C", "C", "Si", "Si", "Si", "Si", "Si", "Si", "Si", "Si", "C", "C", "C", "C", "C", "C", "C", "C", "Si", "Si", "Si", "Si", "Si", "Si", "Si", "Si", "C", "C", "C", "C", "C", "C", "C", "C", "Ga", "Y", "Y", "Y", "Ga", "Y", "Ga", "Ga", "Ga", "Ga", "Y", "Y", "Y", "Ga", "Ga", "Ga", "Ga", "Ga", "Ga", "Y", "Y", "Y", "Ga", "Ga", "Ga", "Ga", "Ga", "Ga"], "cartesian_positions_angstrom": [[-3.206, 6.2, -15.546], [4.995, 6.184, -15.465], [0.922, 6.18, -15.452], [-1.186, 4.013, -15.175], [0.922, 9.398, -15.11], [2.985, 3.997, -14.516], [-1.282, 5.486, -13.13], [-3.218, 3.21, -12.94], [-5.234, 5.574, -12.941], [0.439, 3.165, -12.828], [-0.678, 8.425, -12.816], [-3.199, 7.02, -12.774], [4.218, 5.88, -12.592], [1.182, 6.104, -12.457], [-1.523, 4.476, -10.499], [-4.669, 4.48, -10.483], [-3.074, 7.138, -10.375], [1.549, 4.512, -10.381], [0.007, 1.728, -10.364], [4.554, 4.499, -10.367], [3.102, 7.04, -10.359], [0.038, 7.056, -10.332], [-3.089, 3.559, -9.932], [0.002, 3.563, -9.849], [-0.034, 8.888, -9.841], [-1.538, 6.208, -9.767], [-4.598, 6.206, -9.749], [3.055, 3.582, -9.745], [4.635, 6.229, -9.671], [1.572, 6.23, -9.647], [-3.081, 3.56, -7.925], [0.0, 3.557, -7.899], [-0.01, 8.885, -7.893], [-1.536, 6.21, -7.872], [-4.612, 6.21, -7.864], [3.07, 3.563, -7.856], [4.62, 6.218, -7.814], [1.551, 6.219, -7.801], [-1.544, 2.684, -7.276], [1.539, 8.016, -7.271], [-3.072, 5.32, -7.269], [-1.539, 7.991, -7.266], [1.53, 2.664, -7.264], [-0.001, 5.323, -7.25], [0.007, 10.65, -7.247], [3.085, 5.326, -7.211], [-3.074, 5.324, -5.358], [-1.537, 7.992, -5.355], [-1.54, 2.675, -5.357], [-0.001, 5.325, -5.348], [1.54, 8.005, -5.355], [0.005, -0.003, -5.346], [1.535, 2.665, -5.354], [3.081, 5.327, -5.328], [-4.611, 6.216, -4.728], [3.076, 3.548, -4.722], [-3.076, 3.554, -4.724], [-1.539, 6.215, -4.728], [-0.001, 8.88, -4.724], [4.621, 6.223, -4.725], [-0.001, 3.552, -4.724], [1.537, 6.223, -4.726], [-4.615, 6.217, -2.831], [3.077, 3.553, -2.831], [-3.077, 3.553, -2.831], [-1.538, 6.217, -2.831], [0.0, 8.882, -2.831], [4.615, 6.217, -2.831], [0.0, 3.553, -2.831], [1.538, 6.217, -2.831], [0.0, 1.776, -2.204], [1.538, 4.441, -2.204], [-4.615, 4.441, -2.204], [-3.077, 7.105, -2.204], [4.615, 4.441, -2.204], [3.077, 7.105, -2.204], [-1.538, 4.441, -2.204], [0.0, 7.105, -2.204], [0.0, 1.776, -0.317], [1.538, 4.441, -0.317], [-4.615, 4.441, -0.317], [-3.077, 7.105, -0.317], [4.615, 4.441, -0.317], [3.077, 7.105, -0.317], [-1.538, 4.441, -0.317], [0.0, 7.105, -0.317], [-3.077, 5.329, 0.307], [-1.538, 7.993, 0.307], [-1.538, 2.664, 0.307], [0.0, 5.329, 0.307], [1.538, 7.993, 0.307], [0.0, 0.0, 0.307], [1.538, 2.664, 0.307], [3.077, 5.329, 0.307], [-3.077, 5.329, 2.2], [-1.538, 7.993, 2.2], [-1.538, 2.664, 2.2], [0.0, 5.329, 2.2], [1.538, 7.993, 2.2], [0.0, 0.0, 2.2], [1.538, 2.664, 2.2], [3.077, 5.329, 2.2], [0.0, 1.776, 2.831], [1.538, 4.441, 2.831], [-4.615, 4.441, 2.831], [-3.077, 7.105, 2.831], [4.615, 4.441, 2.831], [3.077, 7.105, 2.831], [-1.538, 4.441, 2.831], [0.0, 7.105, 2.831], [0.002, 1.774, 4.719], [1.54, 4.44, 4.717], [-4.615, 4.438, 4.723], [-3.079, 7.102, 4.72], [4.616, 4.44, 4.72], [3.078, 7.105, 4.722], [-1.541, 4.44, 4.72], [-0.003, 7.102, 4.723], [-4.615, 6.211, 5.35], [3.078, 3.55, 5.342], [-3.076, 3.552, 5.356], [-1.544, 6.215, 5.353], [-0.002, 8.879, 5.353], [4.62, 6.217, 5.346], [-0.0, 3.553, 5.34], [1.538, 6.215, 5.347], [-0.001, 3.55, 7.222], [3.076, 3.551, 7.228], [1.545, 6.208, 7.233], [4.626, 6.216, 7.233], [-0.005, 8.879, 7.242], [-1.557, 6.21, 7.243], [-4.615, 6.207, 7.241], [-3.072, 3.557, 7.249], [1.533, 2.66, 7.832], [-0.011, 5.327, 7.845], [3.093, 5.328, 7.842], [1.54, 7.984, 7.857], [-1.527, 2.666, 7.856], [-1.547, 7.986, 7.867], [0.001, 10.653, 7.874], [-3.085, 5.324, 7.893], [1.535, 2.646, 9.716], [0.006, 5.37, 9.725], [1.543, 8.001, 9.742], [3.144, 5.324, 9.737], [-1.553, 2.642, 9.758], [-1.535, 7.977, 9.765], [-0.003, 10.647, 9.79], [-3.135, 5.322, 9.827], [1.569, 6.162, 10.354], [3.044, 3.555, 10.367], [0.001, 8.853, 10.38], [0.033, 3.564, 10.413], [-3.057, 3.528, 10.42], [4.615, 6.232, 10.438], [-4.637, 6.254, 10.442], [-1.563, 6.211, 10.444], [1.724, 4.418, 11.968], [-1.325, 4.547, 12.167], [-0.04, 1.501, 12.308], [2.496, 7.277, 12.303], [-0.115, 9.034, 12.446], [-2.661, 7.513, 12.442], [-4.121, 4.705, 13.317], [-0.236, 6.76, 14.146], [3.974, 6.8, 14.673], [-4.335, 6.728, 14.795], [1.841, 4.632, 14.991], [-0.314, 9.936, 15.244], [-2.198, 4.682, 15.434], [1.786, 7.741, 15.396], [-2.215, 7.651, 15.566], [-0.192, 2.435, 15.576], [-0.166, 3.917, 17.489], [3.876, 3.884, 17.432], [-4.343, 3.831, 17.438], [1.844, 1.641, 17.913], [-0.221, 6.981, 17.854], [3.912, 6.965, 17.888], [1.861, 4.787, 18.361], [-0.211, 10.076, 18.375], [-2.278, 4.624, 18.402], [-0.27, 0.966, 20.241], [-2.28, 6.207, 20.161], [1.926, 6.303, 20.258]]}, "structure_relaxed_in_r2scan": {"lattice_angstrom": [[6.153, 5.329, 0.0], [-6.153, 5.329, 0.0], [0.857, 3.215, 36.187]], "species": ["Y", "Y", "Y", "Ga", "Ga", "Ga", "Ga", "Y", "Ga", "Y", "Y", "Ga", "Ga", "Ga", "Si", "Si", "Si", "Si", "Si", "Si", "Si", "Si", "C", "C", "C", "C", "C", "C", "C", "C", "Si", "Si", "Si", "Si", "Si", "Si", "Si", "Si", "C", "C", "C", "C", "C", "C", "C", "C", "Si", "Si", "Si", "Si", "Si", "Si", "Si", "Si", "C", "C", "C", "C", "C", "C", "C", "C", "Si", "Si", "Si", "Si", "Si", "Si", "Si", "Si", "C", "C", "C", "C", "C", "C", "C", "C", "Si", "Si", "Si", "Si", "Si", "Si", "Si", "Si", "C", "C", "C", "C", "C", "C", "C", "C", "Si", "Si", "Si", "Si", "Si", "Si", "Si", "Si", "C", "C", "C", "C", "C", "C", "C", "C", "Si", "Si", "Si", "Si", "Si", "Si", "Si", "Si", "C", "C", "C", "C", "C", "C", "C", "C", "Si", "Si", "Si", "Si", "Si", "Si", "Si", "Si", "C", "C", "C", "C", "C", "C", "C", "C", "Si", "Si", "Si", "Si", "Si", "Si", "Si", "Si", "C", "C", "C", "C", "C", "C", "C", "C", "Ga", "Y", "Y", "Y", "Ga", "Y", "Ga", "Ga", "Ga", "Ga", "Y", "Y", "Y", "Ga", "Ga", "Ga", "Ga", "Ga", "Ga", "Y", "Y", "Y", "Ga", "Ga", "Ga", "Ga", "Ga", "Ga"], "cartesian_positions_angstrom": [[-3.115, 6.116, -15.616], [5.076, 6.108, -15.518], [0.982, 6.104, -15.512], [-1.102, 3.919, -15.168], [1.013, 9.265, -15.16], [3.042, 3.96, -14.618], [-1.176, 5.468, -13.17], [-3.112, 3.163, -12.915], [-5.055, 5.47, -13.141], [0.542, 3.126, -12.855], [-0.618, 8.447, -12.853], [-3.114, 6.971, -12.807], [4.789, 6.09, -12.501], [1.264, 6.105, -12.495], [-1.527, 4.477, -10.485], [-4.664, 4.476, -10.486], [-3.095, 7.136, -10.401], [1.541, 4.516, -10.396], [-0.054, 1.74, -10.365], [4.576, 4.516, -10.39], [3.061, 7.042, -10.378], [0.024, 7.068, -10.365], [-3.093, 3.558, -9.903], [-0.01, 3.568, -9.823], [-0.024, 8.896, -9.82], [-1.554, 6.218, -9.768], [-4.633, 6.216, -9.767], [3.059, 3.586, -9.772], [4.587, 6.23, -9.639], [1.538, 6.229, -9.64], [-3.09, 3.559, -7.921], [-0.008, 3.561, -7.895], [-0.017, 8.89, -7.893], [-1.549, 6.21, -7.88], [-4.632, 6.211, -7.88], [3.064, 3.566, -7.872], [4.597, 6.222, -7.803], [1.533, 6.22, -7.804], [-1.553, 2.687, -7.259], [1.529, 8.014, -7.258], [-3.09, 5.324, -7.268], [-1.549, 7.993, -7.265], [1.525, 2.665, -7.264], [-0.016, 5.326, -7.237], [-0.008, 10.655, -7.236], [3.066, 5.324, -7.202], [-3.084, 5.326, -5.361], [-1.544, 7.994, -5.359], [-1.547, 2.678, -5.354], [-0.012, 5.327, -5.346], [1.534, 8.006, -5.353], [-0.003, -0.002, -5.346], [1.53, 2.664, -5.358], [3.07, 5.326, -5.328], [-4.618, 6.218, -4.726], [3.07, 3.548, -4.719], [-3.083, 3.557, -4.72], [-1.548, 6.218, -4.726], [-0.007, 8.881, -4.721], [4.612, 6.224, -4.722], [-0.004, 3.553, -4.721], [1.529, 6.224, -4.722], [-4.615, 6.217, -2.831], [3.077, 3.553, -2.831], [-3.077, 3.553, -2.831], [-1.538, 6.217, -2.831], [0.0, 8.882, -2.831], [4.615, 6.217, -2.831], [0.0, 3.553, -2.831], [1.538, 6.217, -2.831], [0.0, 1.776, -2.204], [1.538, 4.441, -2.204], [-4.615, 4.441, -2.204], [-3.077, 7.105, -2.204], [4.615, 4.441, -2.204], [3.077, 7.105, -2.204], [-1.538, 4.441, -2.204], [0.0, 7.105, -2.204], [0.0, 1.776, -0.317], [1.538, 4.441, -0.317], [-4.615, 4.441, -0.317], [-3.077, 7.105, -0.317], [4.615, 4.441, -0.317], [3.077, 7.105, -0.317], [-1.538, 4.441, -0.317], [0.0, 7.105, -0.317], [-3.077, 5.329, 0.307], [-1.538, 7.993, 0.307], [-1.538, 2.664, 0.307], [0.0, 5.329, 0.307], [1.538, 7.993, 0.307], [0.0, 0.0, 0.307], [1.538, 2.664, 0.307], [3.077, 5.329, 0.307], [-3.077, 5.329, 2.2], [-1.538, 7.993, 2.2], [-1.538, 2.664, 2.2], [0.0, 5.329, 2.2], [1.538, 7.993, 2.2], [0.0, 0.0, 2.2], [1.538, 2.664, 2.2], [3.077, 5.329, 2.2], [0.0, 1.776, 2.831], [1.538, 4.441, 2.831], [-4.615, 4.441, 2.831], [-3.077, 7.105, 2.831], [4.615, 4.441, 2.831], [3.077, 7.105, 2.831], [-1.538, 4.441, 2.831], [0.0, 7.105, 2.831], [0.004, 1.775, 4.718], [1.541, 4.439, 4.717], [-4.614, 4.438, 4.721], [-3.076, 7.103, 4.719], [4.618, 4.44, 4.719], [3.08, 7.105, 4.721], [-1.538, 4.44, 4.72], [-0.001, 7.102, 4.723], [-4.612, 6.212, 5.346], [3.08, 3.55, 5.342], [-3.075, 3.552, 5.349], [-1.541, 6.216, 5.352], [0.001, 8.877, 5.352], [4.622, 6.217, 5.342], [0.003, 3.554, 5.339], [1.54, 6.215, 5.345], [0.002, 3.55, 7.224], [3.08, 3.551, 7.23], [1.55, 6.208, 7.232], [4.629, 6.215, 7.232], [0.002, 8.877, 7.243], [-1.551, 6.212, 7.246], [-4.612, 6.209, 7.237], [-3.068, 3.556, 7.242], [1.537, 2.662, 7.837], [-0.005, 5.327, 7.85], [3.095, 5.325, 7.839], [1.549, 7.982, 7.856], [-1.525, 2.669, 7.849], [-1.543, 7.989, 7.872], [0.009, 10.652, 7.864], [-3.082, 5.323, 7.884], [1.542, 2.645, 9.724], [0.013, 5.366, 9.728], [1.553, 8.0, 9.741], [3.142, 5.334, 9.73], [-1.55, 2.634, 9.75], [-1.521, 7.99, 9.774], [0.009, 10.646, 9.775], [-3.125, 5.326, 9.812], [1.572, 6.163, 10.361], [3.046, 3.562, 10.385], [0.021, 8.856, 10.38], [0.03, 3.556, 10.418], [-3.048, 3.528, 10.432], [4.628, 6.224, 10.396], [-4.626, 6.249, 10.438], [-1.559, 6.216, 10.442], [1.762, 4.466, 11.929], [-1.323, 4.538, 12.132], [-0.094, 1.461, 12.318], [2.329, 7.374, 12.366], [-0.2, 9.081, 12.434], [-2.657, 7.507, 12.434], [-4.133, 4.798, 13.322], [-0.255, 6.769, 14.23], [3.969, 6.855, 14.573], [-4.352, 6.8, 14.767], [1.826, 4.603, 15.061], [-0.295, 9.912, 15.215], [-2.215, 4.651, 15.429], [1.802, 7.68, 15.486], [-2.229, 7.633, 15.598], [-0.224, 2.38, 15.622], [-0.18, 3.86, 17.533], [3.881, 3.886, 17.446], [-4.344, 3.792, 17.503], [1.854, 1.654, 17.925], [-0.23, 6.983, 17.879], [3.898, 6.978, 17.923], [1.839, 4.835, 18.28], [-0.203, 10.136, 18.309], [-2.276, 4.675, 18.38], [-0.264, 0.928, 20.275], [-2.268, 6.237, 20.156], [1.901, 6.266, 20.26]]}}, {"contact_face": "(11-20)", "contact_strains_percent": [-1.6, -2.5], "area_angstrom2": 57.4, "formula": "C63Ga28Si65Y14", "electron_barrier_eV": 1.95, "hole_barrier_eV": 0.96, "interface_energy_J_per_m2": 1.81, "rough_electron_barrier_at_the_opposite_face_eV": 1.41, "k_mesh": [4, 4, 1], "largest_force_eV_per_angstrom": 0.1, "relaxation_settled": true, "thickest_mixed_layer_angstrom": 0.0, "contact_atoms": 42, "contact_atoms_over_3.6_angstrom_from_the_semiconductors": 28, "structure_from_the_learned_potential": {"lattice_angstrom": [[6.153, 5.329, 0.0], [-7.692, 2.664, 0.0], [0.091, -3.523, 38.29]], "species": ["Y", "Ga", "Y", "Ga", "Ga", "Ga", "Y", "Y", "Ga", "Ga", "Ga", "Ga", "Si", "Si", "Si", "Si", "Si", "Si", "Si", "Si", "C", "C", "C", "C", "C", "C", "C", "Si", "Si", "Si", "Si", "Si", "Si", "Si", "C", "C", "C", "C", "C", "C", "C", "Si", "Si", "Si", "Si", "Si", "Si", "Si", "C", "C", "C", "C", "C", "C", "C", "Si", "Si", "Si", "Si", "Si", "Si", "Si", "C", "C", "C", "C", "C", "C", "C", "Si", "Si", "Si", "Si", "Si", "Si", "Si", "C", "C", "C", "C", "C", "C", "C", "Si", "Si", "Si", "Si", "Si", "Si", "Si", "C", "C", "C", "C", "C", "C", "C", "Si", "Si", "Si", "Si", "Si", "Si", "Si", "C", "C", "C", "C", "C", "C", "C", "Si", "Si", "Si", "Si", "Si", "Si", "Si", "C", "C", "C", "C", "C", "C", "C", "Si", "Si", "Si", "Si", "Si", "Si", "Si", "C", "C", "C", "C", "C", "C", "C", "Si", "Ga", "Ga", "Ga", "Ga", "Y", "Y", "Ga", "Ga", "Ga", "Ga", "Y", "Y", "Ga", "Ga", "Ga", "Ga", "Y", "Y", "Ga", "Ga", "Ga", "Ga", "Y", "Y", "Ga", "Ga", "Ga", "Ga", "Y", "Y"], "cartesian_positions_angstrom": [[1.39, 4.394, -15.363], [4.49, 4.027, -15.204], [-1.679, 1.751, -15.21], [-1.676, 4.812, -15.195], [1.297, 1.253, -15.116], [-4.67, 2.18, -15.099], [-4.139, 4.618, -13.336], [-0.776, 6.827, -13.227], [4.004, 4.999, -12.95], [-1.2, 3.81, -12.944], [0.4, 1.935, -12.85], [-3.684, 1.628, -12.805], [1.449, 4.44, -12.598], [4.583, 4.442, -10.45], [-1.537, 4.416, -10.44], [0.047, 1.765, -10.396], [-4.616, 4.454, -10.408], [-3.124, 1.785, -10.372], [0.037, 7.129, -10.398], [1.53, 4.448, -10.307], [-1.549, 6.214, -9.848], [-1.543, 0.896, -9.834], [-3.069, 3.557, -9.77], [-0.016, 3.541, -9.753], [3.082, 3.564, -9.741], [-6.136, 3.559, -9.723], [1.53, 6.222, -9.699], [-1.543, 6.216, -7.905], [-1.54, 0.887, -7.896], [-3.072, 3.554, -7.873], [-0.01, 3.549, -7.861], [3.084, 3.557, -7.859], [-6.147, 3.559, -7.855], [1.539, 6.226, -7.835], [-1.542, 7.989, -7.273], [-3.07, 5.329, -7.257], [-0.012, 5.332, -7.255], [-1.541, 2.656, -7.253], [3.084, 5.334, -7.245], [1.538, 2.673, -7.245], [-4.61, 2.674, -7.236], [-4.612, 2.669, -5.344], [-3.071, 5.329, -5.354], [-1.538, 2.661, -5.352], [-0.005, 5.331, -5.353], [-0.002, -0.002, -5.36], [1.539, 2.668, -5.349], [3.082, 5.329, -5.348], [-6.156, 3.553, -4.724], [3.08, 3.552, -4.722], [-3.073, 3.554, -4.719], [-1.538, 6.219, -4.721], [-1.536, 0.887, -4.721], [-0.002, 3.554, -4.723], [1.539, 6.217, -4.723], [-6.153, 3.553, -2.831], [3.077, 3.553, -2.831], [-3.077, 3.553, -2.831], [-1.538, 6.217, -2.831], [-1.538, 0.888, -2.831], [0.0, 3.553, -2.831], [1.538, 6.217, -2.831], [0.0, 1.776, -2.204], [1.538, 4.441, -2.204], [-4.615, 4.441, -2.204], [4.615, 4.441, -2.204], [-3.077, 1.776, -2.204], [-1.538, 4.441, -2.204], [0.0, 7.105, -2.204], [0.0, 1.776, -0.317], [1.538, 4.441, -0.317], [-4.615, 4.441, -0.317], [4.615, 4.441, -0.317], [-3.077, 1.776, -0.317], [-1.538, 4.441, -0.317], [0.0, 7.105, -0.317], [-4.615, 2.664, 0.307], [-3.077, 5.329, 0.307], [-1.538, 2.664, 0.307], [0.0, 5.329, 0.307], [0.0, 0.0, 0.307], [1.538, 2.664, 0.307], [3.077, 5.329, 0.307], [-4.615, 2.664, 2.2], [-3.077, 5.329, 2.2], [-1.538, 2.664, 2.2], [0.0, 5.329, 2.2], [0.0, 0.0, 2.2], [1.538, 2.664, 2.2], [3.077, 5.329, 2.2], [0.0, 1.776, 2.831], [1.538, 4.441, 2.831], [-4.615, 4.441, 2.831], [4.615, 4.441, 2.831], [-3.077, 1.776, 2.831], [-1.538, 4.441, 2.831], [0.0, 7.105, 2.831], [-0.0, 1.776, 4.722], [1.537, 4.437, 4.727], [-4.613, 4.44, 4.724], [4.616, 4.44, 4.724], [-3.079, 1.775, 4.723], [-1.538, 4.438, 4.723], [0.0, 7.101, 4.723], [-6.153, 3.55, 5.342], [3.08, 3.551, 5.35], [-3.074, 3.552, 5.35], [-1.54, 6.213, 5.348], [-1.54, 0.89, 5.343], [-0.005, 3.548, 5.35], [1.539, 6.214, 5.347], [-1.544, 0.886, 7.234], [-6.152, 3.553, 7.234], [-3.077, 3.552, 7.247], [-1.536, 6.204, 7.245], [3.081, 3.548, 7.249], [1.539, 6.212, 7.245], [-0.008, 3.552, 7.251], [1.534, 2.664, 7.84], [6.145, 5.324, 7.84], [-4.61, 2.665, 7.85], [3.086, 5.329, 7.855], [0.002, 5.325, 7.859], [-1.553, 2.653, 7.887], [-3.073, 5.321, 7.887], [-1.547, 7.97, 9.725], [1.499, 2.689, 9.74], [-4.604, 2.633, 9.753], [3.06, 5.339, 9.767], [0.037, 5.307, 9.787], [-3.071, 5.331, 9.807], [-1.534, 2.665, 9.81], [-6.16, 3.553, 10.268], [3.043, 3.557, 10.324], [-1.502, 6.205, 10.361], [1.547, 6.218, 10.362], [-0.005, 3.543, 10.375], [-1.527, 0.868, 10.435], [-3.094, 3.554, 10.468], [-6.176, 3.476, 12.11], [3.018, 3.586, 12.328], [-1.106, 6.462, 12.377], [4.937, 5.617, 12.46], [-3.67, 4.044, 12.483], [-0.611, 3.307, 12.675], [2.061, 6.458, 12.709], [1.588, 3.962, 14.502], [-0.132, 5.696, 14.579], [-1.6, 1.3, 14.694], [-3.077, 3.171, 14.701], [-3.11, 6.211, 14.744], [-6.229, 3.54, 14.841], [-0.87, 0.394, 16.798], [2.285, 3.2, 16.734], [-0.841, 6.582, 16.758], [-3.871, 4.032, 16.797], [-0.774, 3.499, 16.748], [2.207, 6.259, 16.726], [-3.124, 3.116, 18.878], [-0.07, 5.759, 18.882], [-1.598, 1.312, 18.885], [1.51, 3.994, 18.876], [-3.129, 6.209, 18.871], [-6.203, 3.548, 18.885], [2.292, 3.173, 21.001], [-0.886, 0.385, 20.972], [-3.824, 4.048, 20.967], [-0.858, 6.579, 20.998], [2.205, 6.264, 21.047], [-0.765, 3.491, 21.035]]}, "structure_relaxed_in_r2scan": {"lattice_angstrom": [[6.153, 5.329, 0.0], [-7.692, 2.664, 0.0], [0.096, -3.495, 38.305]], "species": ["Y", "Ga", "Y", "Ga", "Ga", "Ga", "Y", "Y", "Ga", "Ga", "Ga", "Ga", "Si", "Si", "Si", "Si", "Si", "Si", "Si", "Si", "C", "C", "C", "C", "C", "C", "C", "Si", "Si", "Si", "Si", "Si", "Si", "Si", "C", "C", "C", "C", "C", "C", "C", "Si", "Si", "Si", "Si", "Si", "Si", "Si", "C", "C", "C", "C", "C", "C", "C", "Si", "Si", "Si", "Si", "Si", "Si", "Si", "C", "C", "C", "C", "C", "C", "C", "Si", "Si", "Si", "Si", "Si", "Si", "Si", "C", "C", "C", "C", "C", "C", "C", "Si", "Si", "Si", "Si", "Si", "Si", "Si", "C", "C", "C", "C", "C", "C", "C", "Si", "Si", "Si", "Si", "Si", "Si", "Si", "C", "C", "C", "C", "C", "C", "C", "Si", "Si", "Si", "Si", "Si", "Si", "Si", "C", "C", "C", "C", "C", "C", "C", "Si", "Si", "Si", "Si", "Si", "Si", "Si", "C", "C", "C", "C", "C", "C", "C", "Si", "Ga", "Ga", "Ga", "Ga", "Y", "Y", "Ga", "Ga", "Ga", "Ga", "Y", "Y", "Ga", "Ga", "Ga", "Ga", "Y", "Y", "Ga", "Ga", "Ga", "Ga", "Y", "Y", "Ga", "Ga", "Ga", "Ga", "Y", "Y"], "cartesian_positions_angstrom": [[1.439, 4.386, -15.345], [4.513, 3.986, -15.221], [-1.641, 1.737, -15.268], [-1.608, 4.817, -15.211], [1.343, 1.255, -15.112], [-4.63, 2.192, -15.102], [-4.069, 4.582, -13.291], [-0.758, 6.855, -13.204], [4.006, 4.95, -12.968], [-1.113, 3.857, -12.954], [0.418, 1.938, -12.847], [-3.667, 1.576, -12.81], [1.461, 4.421, -12.587], [4.579, 4.438, -10.426], [-1.538, 4.414, -10.413], [0.054, 1.753, -10.386], [-4.637, 4.452, -10.447], [-3.121, 1.79, -10.377], [0.034, 7.122, -10.444], [1.536, 4.45, -10.294], [-1.557, 6.206, -9.832], [-1.54, 0.897, -9.831], [-3.076, 3.556, -9.771], [-0.009, 3.536, -9.752], [3.078, 3.562, -9.731], [-6.138, 3.548, -9.727], [1.533, 6.224, -9.708], [-1.547, 6.214, -7.899], [-1.541, 0.889, -7.89], [-3.074, 3.553, -7.874], [-0.008, 3.546, -7.858], [3.081, 3.556, -7.856], [-6.147, 3.552, -7.865], [1.537, 6.225, -7.845], [-1.544, 7.989, -7.266], [-3.075, 5.326, -7.249], [-0.011, 5.33, -7.254], [-1.54, 2.656, -7.246], [3.082, 5.335, -7.238], [1.538, 2.667, -7.241], [-4.61, 2.671, -7.235], [-4.614, 2.667, -5.345], [-3.074, 5.328, -5.352], [-1.54, 2.661, -5.348], [-0.006, 5.33, -5.353], [-0.003, -0.004, -5.358], [1.539, 2.666, -5.348], [3.082, 5.331, -5.346], [-6.157, 3.552, -4.723], [3.078, 3.552, -4.72], [-3.076, 3.553, -4.719], [-1.54, 6.217, -4.721], [-1.535, 0.888, -4.719], [-0.001, 3.554, -4.722], [1.537, 6.216, -4.723], [-6.153, 3.553, -2.831], [3.077, 3.553, -2.831], [-3.077, 3.553, -2.831], [-1.538, 6.217, -2.831], [-1.538, 0.888, -2.831], [0.0, 3.553, -2.831], [1.538, 6.217, -2.831], [0.0, 1.776, -2.204], [1.538, 4.441, -2.204], [-4.615, 4.441, -2.204], [4.615, 4.441, -2.204], [-3.077, 1.776, -2.204], [-1.538, 4.441, -2.204], [0.0, 7.105, -2.204], [0.0, 1.776, -0.317], [1.538, 4.441, -0.317], [-4.615, 4.441, -0.317], [4.615, 4.441, -0.317], [-3.077, 1.776, -0.317], [-1.538, 4.441, -0.317], [0.0, 7.105, -0.317], [-4.615, 2.664, 0.307], [-3.077, 5.329, 0.307], [-1.538, 2.664, 0.307], [0.0, 5.329, 0.307], [0.0, 0.0, 0.307], [1.538, 2.664, 0.307], [3.077, 5.329, 0.307], [-4.615, 2.664, 2.2], [-3.077, 5.329, 2.2], [-1.538, 2.664, 2.2], [0.0, 5.329, 2.2], [0.0, 0.0, 2.2], [1.538, 2.664, 2.2], [3.077, 5.329, 2.2], [0.0, 1.776, 2.831], [1.538, 4.441, 2.831], [-4.615, 4.441, 2.831], [4.615, 4.441, 2.831], [-3.077, 1.776, 2.831], [-1.538, 4.441, 2.831], [0.0, 7.105, 2.831], [-0.0, 1.776, 4.72], [1.538, 4.438, 4.724], [-4.617, 4.439, 4.721], [4.617, 4.441, 4.72], [-3.077, 1.778, 4.72], [-1.539, 4.442, 4.719], [0.001, 7.1, 4.722], [-6.155, 3.546, 5.343], [3.082, 3.552, 5.347], [-3.075, 3.556, 5.347], [-1.541, 6.215, 5.35], [-1.539, 0.891, 5.344], [-0.007, 3.55, 5.344], [1.543, 6.214, 5.344], [-1.545, 0.892, 7.232], [-6.154, 3.553, 7.23], [-3.078, 3.548, 7.238], [-1.533, 6.205, 7.242], [3.079, 3.553, 7.239], [1.542, 6.212, 7.237], [-0.007, 3.555, 7.238], [1.536, 2.666, 7.831], [6.14, 5.326, 7.843], [-4.609, 2.666, 7.846], [3.09, 5.33, 7.866], [0.007, 5.326, 7.853], [-1.553, 2.659, 7.888], [-3.079, 5.32, 7.878], [-1.544, 7.972, 9.723], [1.501, 2.69, 9.717], [-4.61, 2.63, 9.74], [3.058, 5.337, 9.775], [0.028, 5.311, 9.77], [-3.085, 5.332, 9.789], [-1.528, 2.666, 9.806], [-6.155, 3.552, 10.261], [3.037, 3.561, 10.347], [-1.512, 6.202, 10.346], [1.536, 6.218, 10.359], [0.002, 3.549, 10.363], [-1.523, 0.872, 10.459], [-3.096, 3.551, 10.471], [-6.155, 3.592, 12.083], [2.798, 3.432, 12.351], [-1.382, 6.305, 12.35], [5.092, 5.724, 12.47], [-3.534, 4.089, 12.476], [-0.583, 3.354, 12.65], [2.153, 6.467, 12.625], [1.626, 4.054, 14.544], [-0.079, 5.78, 14.523], [-1.538, 1.328, 14.694], [-3.088, 3.131, 14.7], [-3.08, 6.226, 14.774], [-6.154, 3.565, 14.779], [-0.849, 0.383, 16.79], [2.26, 3.144, 16.738], [-0.724, 6.652, 16.733], [-3.773, 4.081, 16.792], [-0.755, 3.551, 16.76], [2.295, 6.249, 16.763], [-3.18, 3.048, 18.886], [-0.081, 5.729, 18.874], [-1.447, 1.419, 18.884], [1.616, 4.065, 18.882], [-3.08, 6.232, 18.872], [-6.157, 3.568, 18.867], [2.272, 3.145, 21.008], [-0.858, 0.385, 20.974], [-3.752, 4.095, 20.974], [-0.749, 6.645, 20.998], [2.288, 6.248, 21.018], [-0.755, 3.55, 20.998]]}}], "notes_on_the_results": {"notes": ["the search could add or remove atoms at the chemical potentials given, as if from a reservoir, and the interface energy includes what that gained; had the two crystals been their only source, with pure elements left over, the same cells would give 2.09 J/m², or less if those elements reacted in turn"]}, "run_times": ["structure search with the learned potential PET-MAD, 3 runs (166 to 186 atoms): 628 to 860 s each on 16 vCPUs (AMD EPYC, Intel Xeon).", "r²SCAN relaxation in our DFT code, 3 runs (166 to 186 atoms): 183 to 249 s each on 16 vCPUs (AMD EPYC).", "r²SCAN single point in our DFT code (166 atoms): 747 s on 16 vCPUs (Intel Xeon).", "r²SCAN single point in our DFT code, 2 runs (170 to 186 atoms): 237 to 266 s each on 16 vCPUs (AMD EPYC)."]}